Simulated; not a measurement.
{"material": "amorphous SiO₂/largely crystalline HfO₂ with an oxide layer of 75% Mo and 25% Ge", "family": "dipole layers between amorphous silica and largely crystalline hafnia", "design": {"dopant": "Ge", "codopant": "Mo", "share": 75}, "added_cations_1e14_per_cm2": {"Ge": 1.81, "Mo": 5.44}, "method": "Learned potentials made this structure. NEP89 quenched the two films, and PET-MAD relaxed them, and then, with every mass set to 25 u, melted the middle of the stack at 5000 K, held it at 3200 K for 4.5 ps, cooled it to 1400 K in 9 ps and then to 100 K, and relaxed it. r²SCAN at 500 eV (PAW, Γ point, dipole correction) then relaxed it for up to 12 steps, towards 0.12 eV/Å. Atoms tagged 0 stayed where the potentials put them, and those tagged 2 moved as one body. The undoped stacks' and crystalline oxides' values were calculated beforehand in the DFT code, with the same PAW files. A threshold shift is the vacuum step of a blank, which is the same stack with a layer of HfO₂, less this stack's.", "check_against_measurements": "This method missed its check: for six elements, differences between mean shifts were 0.32 V off, where 0.25 was allowed and predicting no change gives 0.44. That supports a large change's direction, and not its size. The other quantities are unchecked. No measured shift was compared for Ge. No measured shift was compared for Mo.", "limits": "There is no silicon channel, gate metal or fixed charge, and the layer was put at the interface by hand. The potentials have no explicit long-range electrostatics. PET-MAD's energies favour large dipoles more than r²SCAN's do, so it probably exaggerates differences between layers. The slab's free faces can set its gap. The melt's height is fixed by an assumed volume for each oxide, which the added thickness mostly repeats.", "note": "This is one small glass. Its step scatters from glass to glass by 0.6 to 1.2 V, depending on the layer, so only the mean of many is a prediction. A state's shares are as the DFT code divides it among the atoms, and another division would give other shares.", "zero_of_the_shifts": "The blank only adds HfO₂ to HfO₂, which should shift nothing, yet its vacuum step lies 0.26 ± 0.05 V from that of the stack with no layer, for an unknown cause. So the zero of these shifts is unsure by about that much, and those from the blank were mostly more negative than the measured ones. This layer's mean shift is negative from the blank and positive from the stack with no layer, so the calculation doesn't show which way it moves a threshold.", "threshold_shift_of_all_cells_V": {"mean": -0.179, "standard_error": 0.084, "cells": 123, "mean_from_the_stack_with_no_layer": 0.086}, "r2SCAN": {"vacuum_step_hafnia_less_silica_eV": -1.723, "slab_gap_eV": 2.73, "highest_filled_state_shares": {"Si": 0.04, "O": 0.95, "Hf": 0.0, "Mo": 0.01, "Ge": 0.0}, "lowest_empty_state_shares": {"Si": 0.0, "O": 0.37, "Hf": 0.04, "Mo": 0.59, "Ge": 0.0}, "threshold_shift_V": 0.33, "largest_force_left_eV_per_angstrom": 0.118, "dopants": {"Ge": {"effective_coordination_number": 4.07, "oxygen_bond_angstrom": 1.762, "share_of_its_oxygens_on_Si": 0.25, "share_of_its_oxygens_on_Hf": 0.38}, "Mo": {"effective_coordination_number": 4.1, "oxygen_bond_angstrom": 1.803, "share_of_its_oxygens_on_Si": 0.19, "share_of_its_oxygens_on_Hf": 0.42}}, "Si_O_Si_bridges": 45, "oxygens_on_one_Si": 7, "O_O_bonds": 0}, "structure_from_the_learned_potentials": {"cell_angstrom": [10.5, 10.5, 30.0], "elements": "Si O O O O O O O O O Si Si O Si O O O O O Si O O Si Si Si O O Si O O O O O Si Si Si Si O O O Si O Si O O Si O Si O O O O O O O Si Si O O Si O Si Si O O Si O O O O O Si Hf Hf O Hf Hf O O O Hf O Hf O O O O O O O O O O O Hf Hf O O O O O O O O O O O Hf O O O Hf O Hf Hf O Hf O O Hf O Hf Hf O O Hf O O Hf O O Hf Hf O Hf O O O Hf O Hf O O Hf O Mo Ge O O Mo O O O O O O Mo O O O O O Mo Mo O O O O O Ge O O O Mo", "tags": "010010000000111110100001100110100011110101010110101010110010011000011110111212122212222222211122112221121221121212111212122211122111212111121221111111111111111111111111111111", "positions_angstrom": [[1.001, 0.464, 6.072], [0.724, 8.85, 9.68], [0.733, 9.462, 5.446], [10.414, 1.648, 5.731], [2.58, 7.201, 10.981], [9.079, 9.995, 8.41], [3.467, 5.588, 7.285], [7.79, 6.24, 5.084], [2.524, 7.428, 5.459], [0.857, 7.606, 7.397], [3.625, 1.691, 6.536], [9.263, 5.832, 5.667], [0.207, 2.995, 11.263], [3.24, 8.075, 12.232], [8.47, 2.293, 12.586], [6.321, 5.792, 11.752], [5.64, 2.114, 16.157], [1.061, 4.887, 7.634], [0.937, 1.102, 12.798], [0.24, 6.236, 8.027], [2.949, 3.075, 7.023], [9.174, 3.035, 7.764], [0.988, 7.881, 5.795], [6.923, 6.059, 10.253], [3.605, 2.935, 10.386], [4.939, 6.402, 5.136], [7.831, 2.153, 5.706], [0.993, 1.592, 11.242], [0.058, 6.092, 9.61], [4.55, 7.909, 7.216], [4.855, 2.165, 9.709], [6.599, 3.22, 7.764], [0.977, 0.293, 7.678], [2.572, 4.368, 7.897], [9.118, 3.215, 11.411], [0.122, 10.189, 8.948], [9.632, 6.246, 10.941], [7.221, 9.258, 10.289], [10.41, 6.859, 5.074], [4.76, 8.549, 12.091], [3.802, 6.824, 6.251], [8.298, 2.634, 10.118], [9.294, 2.764, 6.14], [7.482, 4.826, 9.393], [5.089, 1.95, 5.868], [5.972, 9.563, 11.356], [2.93, 4.054, 9.426], [7.906, 3.385, 8.741], [2.504, 1.8, 10.748], [3.947, 0.714, 7.769], [6.307, 0.556, 12.021], [9.305, 6.053, 7.291], [0.159, 0.708, 10.194], [6.349, 5.993, 7.246], [9.151, 4.837, 11.618], [7.069, 1.562, 12.996], [7.565, 9.588, 8.74], [6.233, 4.165, 5.309], [0.012, 7.312, 11.788], [6.339, 5.727, 5.64], [6.504, 0.295, 8.514], [5.005, 0.662, 9.038], [1.213, 8.15, 11.058], [2.498, 0.951, 5.624], [7.126, 8.416, 7.721], [6.422, 2.822, 6.177], [9.533, 4.225, 5.415], [8.251, 6.957, 10.521], [5.779, 6.933, 9.504], [4.036, 3.758, 11.714], [4.787, 10.072, 10.208], [5.906, 7.376, 7.951], [1.839, 2.814, 20.804], [8.694, 2.83, 20.856], [0.1, 7.018, 20.994], [8.815, 7.091, 24.497], [5.268, 8.123, 20.782], [1.811, 8.345, 22.912], [3.534, 9.461, 21.264], [1.814, 0.37, 23.107], [3.564, 9.757, 23.396], [5.313, 8.345, 22.914], [1.605, 3.7, 17.043], [0.067, 5.941, 24.92], [3.564, 3.134, 24.867], [8.814, 5.618, 23.111], [0.064, 8.381, 24.869], [5.312, 3.094, 22.911], [7.06, 3.133, 24.867], [7.063, 8.383, 24.872], [3.565, 0.694, 24.921], [0.07, 9.555, 21.223], [8.522, 4.031, 19.185], [8.865, 9.481, 19.301], [3.564, 4.506, 23.396], [0.064, 9.756, 23.399], [0.687, 2.828, 15.092], [5.234, 6.759, 19.146], [0.064, 3.132, 24.865], [7.063, 0.694, 24.926], [1.814, 3.096, 22.911], [7.131, 9.463, 21.252], [10.487, 4.267, 21.18], [3.564, 5.943, 24.923], [5.342, 9.622, 19.417], [8.813, 8.345, 22.914], [5.316, 0.369, 23.107], [0.12, 0.326, 19.551], [1.907, 1.42, 19.356], [5.313, 5.62, 23.108], [5.49, 6.808, 14.36], [7.063, 9.756, 23.401], [5.618, 4.371, 19.361], [1.815, 7.09, 24.494], [5.366, 2.932, 20.808], [7.033, 8.705, 12.616], [7.159, 0.128, 19.514], [8.813, 0.369, 23.112], [3.65, 1.721, 21.094], [5.314, 1.841, 24.494], [6.997, 7.003, 20.806], [8.814, 1.841, 24.496], [5.313, 7.091, 24.497], [7.062, 5.944, 24.921], [3.568, 4.27, 21.106], [3.544, 0.233, 19.629], [6.978, 1.638, 20.899], [0.064, 0.693, 24.921], [1.815, 1.842, 24.494], [3.562, 6.954, 20.94], [1.804, 9.476, 19.287], [1.826, 8.091, 20.746], [7.062, 4.506, 23.396], [1.696, 4.113, 19.221], [0.065, 4.506, 23.395], [3.632, 3.865, 17.788], [7.117, 4.18, 21.329], [4.035, 6.743, 16.494], [8.832, 8.086, 20.786], [1.816, 5.62, 23.104], [0.088, 5.52, 19.545], [3.56, 8.384, 24.866], [8.813, 3.095, 22.912], [3.571, 5.469, 19.44], [6.947, 0.111, 17.382], [3.522, 6.08, 15.031], [4.449, 3.189, 13.303], [5.097, 1.814, 19.02], [8.182, 6.525, 13.866], [1.708, 1.534, 14.445], [1.57, 0.117, 15.326], [2.834, 2.348, 16.079], [1.829, 6.584, 19.167], [7.392, 0.717, 14.384], [0.026, 1.737, 20.994], [10.302, 4.705, 17.514], [7.865, 0.957, 16.132], [0.286, 2.204, 17.702], [4.289, 4.484, 14.469], [1.98, 9.158, 12.136], [3.028, 7.246, 13.665], [8.797, 6.516, 19.368], [6.742, 7.016, 13.154], [6.927, 5.732, 19.206], [9.362, 0.216, 16.249], [3.419, 1.822, 13.656], [6.12, 2.809, 13.375], [2.048, 5.272, 15.661], [7.097, 5.892, 17.554], [9.334, 3.166, 17.828], [3.77, 0.418, 17.479], [8.18, 2.721, 16.569], [8.792, 1.515, 19.112], [4.318, 2.087, 17.229]]}, "structure_after_r2SCAN": {"cell_angstrom": [10.5, 10.5, 30.0], "elements": "Si O O O O O O O O O Si Si O Si O O O O O Si O O Si Si Si O O Si O O O O O Si Si Si Si O O O Si O Si O O Si O Si O O O O O O O Si Si O O Si O Si Si O O Si O O O O O Si Hf Hf O Hf Hf O O O Hf O Hf O O O O O O O O O O O Hf Hf O O O O O O O O O O O Hf O O O Hf O Hf Hf O Hf O O Hf O Hf Hf O O Hf O O Hf O O Hf Hf O Hf O O O Hf O Hf O O Hf O Mo Ge O O Mo O O O O O O Mo O O O O O Mo Mo O O O O O Ge O O O Mo", "tags": "010010000000111110100001100110100011110101010110101010110010011000011110111212122212222222211122112221121221121212111212122211122111212111121221111111111111111111111111111111", "positions_angstrom": [[1.001, 0.464, 6.072], [0.76, 8.864, 9.688], [0.733, 9.462, 5.446], [10.414, 1.648, 5.731], [2.654, 7.256, 11.025], [9.079, 9.995, 8.41], [3.467, 5.588, 7.285], [7.79, 6.24, 5.084], [2.524, 7.428, 5.459], [0.857, 7.606, 7.397], [3.625, 1.691, 6.536], [9.263, 5.832, 5.667], [0.291, 3.041, 11.16], [3.298, 8.158, 12.261], [8.627, 2.3, 12.554], [6.377, 5.873, 11.781], [5.934, 2.394, 15.95], [1.061, 4.887, 7.634], [1.059, 1.205, 12.778], [0.24, 6.236, 8.027], [2.949, 3.075, 7.023], [9.174, 3.035, 7.764], [0.988, 7.881, 5.795], [6.959, 6.083, 10.259], [3.644, 2.967, 10.353], [4.939, 6.402, 5.136], [7.831, 2.153, 5.706], [1.057, 1.627, 11.204], [0.093, 6.115, 9.612], [4.55, 7.909, 7.216], [4.896, 2.203, 9.671], [6.599, 3.22, 7.764], [0.977, 0.293, 7.678], [2.572, 4.368, 7.897], [9.208, 3.247, 11.366], [0.13, 10.194, 8.953], [9.688, 6.277, 10.948], [7.219, 9.249, 10.284], [10.41, 6.859, 5.074], [4.82, 8.633, 12.114], [3.802, 6.824, 6.251], [8.327, 2.653, 10.119], [9.294, 2.764, 6.14], [7.492, 4.833, 9.405], [5.089, 1.95, 5.868], [5.995, 9.632, 11.342], [2.937, 4.083, 9.423], [7.906, 3.385, 8.741], [2.565, 1.807, 10.692], [3.947, 0.714, 7.769], [6.384, 0.626, 11.956], [9.305, 6.053, 7.291], [0.189, 0.711, 10.206], [6.349, 5.993, 7.246], [9.224, 4.861, 11.615], [7.179, 1.635, 12.905], [7.565, 9.588, 8.74], [6.233, 4.165, 5.309], [0.075, 7.337, 11.792], [6.339, 5.727, 5.64], [6.504, 0.295, 8.514], [5.01, 0.687, 9.028], [1.272, 8.189, 11.072], [2.498, 0.951, 5.624], [7.126, 8.416, 7.721], [6.422, 2.822, 6.177], [9.533, 4.225, 5.415], [8.297, 6.975, 10.53], [5.805, 6.943, 9.51], [4.086, 3.826, 11.653], [4.79, 10.119, 10.218], [5.906, 7.376, 7.951], [2.193, 3.184, 20.615], [9.004, 3.189, 20.683], [0.44, 7.37, 20.831], [9.143, 7.455, 24.316], [5.592, 8.468, 20.624], [2.14, 8.709, 22.732], [3.85, 9.806, 21.099], [2.143, 0.734, 22.926], [3.892, 10.121, 23.215], [5.642, 8.709, 22.734], [1.905, 3.842, 16.959], [0.396, 6.305, 24.74], [3.892, 3.498, 24.687], [9.143, 5.982, 22.93], [0.392, 8.745, 24.688], [5.641, 3.458, 22.73], [7.388, 3.497, 24.686], [7.392, 8.747, 24.691], [3.894, 1.058, 24.74], [0.391, 9.913, 21.045], [8.715, 4.347, 18.985], [9.195, 9.849, 19.123], [3.893, 4.87, 23.215], [0.392, 10.12, 23.218], [0.906, 2.932, 15.055], [5.587, 7.123, 19.005], [0.393, 3.496, 24.685], [7.392, 1.058, 24.745], [2.143, 3.46, 22.73], [7.468, 9.811, 21.086], [10.795, 4.632, 20.978], [3.893, 6.307, 24.743], [5.656, 9.96, 19.287], [9.142, 8.709, 22.734], [5.644, 0.733, 22.926], [0.436, 0.757, 19.296], [2.299, 1.841, 19.104], [5.641, 5.984, 22.927], [5.646, 6.926, 14.428], [7.392, 10.12, 23.22], [5.896, 4.743, 19.181], [2.144, 7.454, 24.314], [5.678, 3.296, 20.617], [7.113, 8.782, 12.632], [7.461, 0.499, 19.39], [9.142, 0.733, 22.931], [3.977, 2.077, 20.922], [5.643, 2.205, 24.314], [7.342, 7.352, 20.639], [9.142, 2.205, 24.315], [5.642, 7.455, 24.316], [7.391, 6.308, 24.74], [3.885, 4.635, 20.915], [3.865, 0.569, 19.47], [7.28, 2.011, 20.803], [0.393, 1.057, 24.741], [2.144, 2.206, 24.314], [3.875, 7.303, 20.758], [2.117, 9.881, 19.127], [2.133, 8.472, 20.568], [7.391, 4.87, 23.215], [2.034, 4.497, 19.038], [0.394, 4.87, 23.215], [3.945, 4.04, 17.625], [7.446, 4.581, 21.128], [4.183, 6.763, 16.587], [9.192, 8.468, 20.608], [2.145, 5.984, 22.924], [0.447, 5.891, 19.363], [3.888, 8.748, 24.686], [9.142, 3.459, 22.732], [3.92, 5.872, 19.236], [7.242, 0.412, 17.276], [3.764, 6.203, 15.033], [4.601, 3.302, 13.22], [5.492, 2.12, 18.854], [8.324, 6.606, 13.813], [1.905, 1.635, 14.391], [1.803, 0.22, 15.283], [3.081, 2.467, 15.998], [2.149, 6.982, 18.988], [7.454, 0.822, 14.308], [0.381, 2.112, 20.768], [10.608, 4.956, 17.358], [8.077, 1.244, 15.975], [0.47, 2.444, 17.675], [4.476, 4.606, 14.377], [2.021, 9.217, 12.147], [3.156, 7.384, 13.729], [9.142, 6.851, 19.221], [6.862, 7.099, 13.151], [7.277, 6.078, 19.097], [9.591, 0.53, 16.03], [3.605, 1.912, 13.583], [6.28, 2.945, 13.179], [2.273, 5.36, 15.563], [7.434, 6.291, 17.452], [9.561, 3.512, 17.636], [4.181, 0.631, 17.352], [8.433, 3.025, 16.381], [9.037, 1.857, 19.017], [4.643, 2.321, 17.069]]}, "run_times": ["melt and quench of 2 cells with the learned potential PET-MAD, 64 runs (174 atoms): 3,781 to 7,024 s each on 4 vCPUs (AMD EPYC, Intel Xeon).", "r²SCAN relaxation, 128 runs (174 atoms): 132 to 1,080 s each on 16 vCPUs (AMD EPYC, Intel Xeon).", "HSE06 single point, 3 runs (174 atoms): 662 to 1,084 s each on 16 vCPUs (AMD EPYC, Intel Xeon)."]}